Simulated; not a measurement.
{"formula": "Ca2ZnZrS5", "space_group": "Cmc2_1", "property": "relaxed structure and formation energy", "method": {"name": "r²SCAN", "program": "dft", "known_error": "On compounds other than oxides and halides in our tests, it missed measured formation enthalpies by 0.06 eV per atom and volumes by 1.6% on average. Its competing phases and elements may have used one too. Put on one zero, their energies agreed within 0.13 meV per atom in nine of ten, but about one magnetic run in fifty ended in another state."}, "notes": ["A learned potential took the relaxation's first steps, and DFT finished it. No distortion of lower symmetry was looked for, except any that an order of spins or orbitals brings, so the crystal may be unstable against one.", "The hull is built from a list of measured and predicted phases of these elements, in the same method. Most of those were relaxed by a learned potential and then loosely by DFT, which in a few left the potential's cell as it was.", "In our tests the cohesive energies of 22 transition metals missed by 0.4 eV per atom on average, and a compound carries its elements' errors in proportion.", "A label such as Ca1 counts that element's sites, in the structure's order.", "Our list of phases has no other structure of this formula, so none was compared.", "The gap in r²SCAN is typically 20 to 30% too narrow, by our tests."], "values": {"formation_energy_eV_per_atom": -1.854, "energy_above_hull_meV_per_atom": 60, "cohesive_energy_eV_per_atom": 4.75, "band_gap_eV": 1.24, "gap_is_direct": false, "least_direct_gap_eV": 1.29, "density_g_per_cm3": 3.41, "volume_Å3_per_atom": 21.48, "magnetic_order": "none", "dimensions_of_bonding": 3, "is_polar": true, "nearest_neighbours_Å": {"Zn–S": 2.25, "Zr–S": 2.5, "Ca–S": 2.82}, "neighbours": {"Ca1": "6 S at 2.82 to 3.01 Å", "Ca2": "8 S at 2.85 to 3.42 Å", "Zn": "4 S (1 at 2.25, 2 at 2.32 and 1 at 2.49 Å) [ZnS₄, with angles of 99, 110 and 121°]", "Zr": "6 S (1 at 2.50, 2 at 2.58 and 3 at 2.61 Å) [ZrS₆ octahedron, angles 86 to 95°]", "S1": "2 Zn at 2.32 Å (110° apart), 1 Zr at 2.61 Å and 2 Ca at 2.92 and 3.42 Å", "S2": "2 Zr at 2.61 Å (94° apart) and 3 Ca (1 at 3.01 and 2 at 3.06 Å)", "S3": "1 Zn at 2.49 Å, 2 Zr at 2.58 Å and 1 Ca at 2.99 Å", "S4": "1 Zr at 2.50 Å and 4 Ca (2 at 2.84 and 2 at 2.98 Å)", "S5": "1 Zn at 2.25 Å and 4 Ca (2 at 2.82 and 2 at 2.85 Å)"}, "shortest_distances_of_other_pairs_Å": {"Zn–Zr": 3.39, "Ca–Ca": 3.81, "Zn–Zn": 3.81, "Zr–Zr": 3.81, "Ca–Zr": 3.85, "Ca–Zn": 3.91}, "lowest_mixture_of_other_formulas": [{"formula": "Ca6ZrS8", "space_group": "Fm-3m", "share_of_atoms": 0.556, "formation_energy_eV_per_atom": -2.335, "structure_is_from": "our own calculations"}, {"formula": "ZnS", "space_group": "F-43m", "share_of_atoms": 0.222, "formation_energy_eV_per_atom": -0.982, "structure_is_from": "the Materials Project"}, {"formula": "ZrS2", "space_group": "P-3m1", "share_of_atoms": 0.222, "formation_energy_eV_per_atom": -1.793, "structure_is_from": "the Materials Project"}], "energy_above_that_mixture_meV_per_atom": 60}, "structure": {"cell": {"a": 3.806, "b": 16.546, "c": 12.283}, "sites": [["Ca", "4a", 0, 0.095, 0], ["Ca", "4a", 0, 0.1248, 0.3507], ["Zn", "4a", 0, 0.4417, 0.2229], ["Zr", "4a", 0, 0.2161, 0.639], ["S", "4a", 0, 0.0597, 0.615], ["S", "4a", 0, 0.2769, 0.9939], ["S", "4a", 0, 0.2973, 0.2792], ["S", "4a", 0, 0.3661, 0.6639], ["S", "4a", 0, 0.4998, 0.3887]], "relaxed_in": "r²SCAN", "before_relaxation": {"source": "a calculated one from the Alexandria database", "space_group": "Cmc2_1", "cell": {"a": 3.819, "b": 16.637, "c": 12.342}, "sites": [["Ca", "4a", 0, 0.0943, 0], ["Ca", "4a", 0, 0.1245, 0.3501], ["Zn", "4a", 0, 0.4399, 0.2206], ["Zr", "4a", 0, 0.2176, 0.6369], ["S", "4a", 0, 0.0612, 0.6109], ["S", "4a", 0, 0.2753, 0.9914], ["S", "4a", 0, 0.2958, 0.2772], ["S", "4a", 0, 0.3674, 0.663], ["S", "4a", 0, 0.4991, 0.3868]]}}, "notes_on_the_results": {"notes": ["Through its 6 S, Ca1 shares a face with 1 Ca, edges with 3 Ca and 2 Zr, and corners with 6 Ca (Ca–S–Ca 123 to 164°), 4 Zn and 1 Zr. Through its 8 S, Ca2 shares faces with 3 Ca and 1 Zr, edges with 1 Ca and 2 Zr, and corners with 6 Ca, 5 Zn and 2 Zr. Through its 4 S, Zn shares edges with 2 Zr, and corners with 9 Ca and 2 Zn (Zn–S–Zn 110°). Through its 6 S, Zr shares a face with 1 Ca, edges with 4 Ca, 2 Zn and 2 Zr, and corners with 3 Ca.", "The formation energy is relative to fcc Ca, hcp Zn, ω-Zr (lower in r²SCAN than its usual form) and orthorhombic S₈.", "No moments survive from a start with parallel spins.", "The band gap is indirect, from Γ to the zone-boundary point k = (0, 1, 0). The least direct gap lies at Γ. Here k is in the reciprocal axes of the conventional cell."]}, "run_times": {"relaxation_and_ground_state": ["The learned potential PET-MAD, first guess at the structure, which DFT may not use (18 atoms): 14 s on 4 vCPUs (AMD EPYC).", "r²SCAN single point, 2 runs (18 atoms): 30 s (24 k-points, spin-polarised) and 36 s (120 k-points) on 4 vCPUs (AMD EPYC).", "r²SCAN relaxation (18 atoms, 24 k-points, 7 steps): 37 s on 4 vCPUs (AMD EPYC).", "r²SCAN single point with band energies (18 atoms, 24 k-points, bands at 48 k-points): 17 s on 16 vCPUs (AMD EPYC).", "r²SCAN single point with band energies (18 atoms, 24 k-points, bands at 8 k-points): 21 s on 4 vCPUs (AMD EPYC).", "Together these used 14 vCPU-minutes."]}}